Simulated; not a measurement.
{"formula": "SrCaZn2Ge2", "space_group": "P-3m1", "property": "band gap", "method": {"name": "HSE06, without phonons or spin–orbit coupling", "program": "dft", "known_error": "In our tests HSE06 closed several narrow gaps, of up to 0.3 eV, and an optical one of 0.75 eV. A zero can also be false where the real crystal has a lower symmetry."}, "structure": {"cell": {"a": 4.299, "c": 8.615}, "sites": [["Sr", "1a", 0, 0, 0], ["Ca", "1b", 0, 0, 0.5], ["Zn", "2d", "1/3", "2/3", 0.2672], ["Ge", "2d", "1/3", "2/3", 0.7391]], "relaxed_in": "r²SCAN", "starting_structure": "a calculated one from the Open Quantum Materials Database"}, "values": {"band_gap_eV": 0.0}, "ground_state": {"method": "r²SCAN", "program": "dft", "energy_above_hull_meV_per_atom": 0, "band_gap_eV": 0.0, "magnetic_order": "none"}, "notes_on_the_results": {"notes": ["The valence and conduction bands overlap, by at least 0.19 eV."]}, "run_times": {"this_property": ["HSE06 single point with band energies (6 atoms, 196 k-points, bands at 4 k-points): 27 s on 16 vCPUs (AMD EPYC)."]}}